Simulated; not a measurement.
{"material": "amorphous Ti₀.₉Mg₀.₁O₁.₉ on InP", "family": "amorphous insulators on silicon, germanium and other cubic channels", "design": {"channel": "InP", "host": "Ti", "guest": "Mg", "share": 0.1, "nitrogen": 0}, "what": "one periodic stack of amorphous Ti₀.₉Mg₀.₁O₁.₉ and InP(001), with two interfaces", "formula": "In48Mg5Ti45O107P40", "method": "A stack is periodic, with two abrupt interfaces on InP(001), and has no native oxide, interlayer, hydrogen or fixed charge. Both of the channel's faces end in In. The insulator has just enough extra anions to take the electrons of the faces' cut bonds. The insulator was melted and quenched between the faces by the learned potential PET-MAD, with every mass set to 25 u, under restraints that keep the channel whole, its back bonds free of anions, the anions apart and the film unpolarised. Then r²SCAN relaxed it for up to about eight steps at one k-point, with the channel's inner planes held, and lined up the two sides by the potentials at their atoms. The insulator's edges are medians over 6 cells of the glass alone, which PET-MAD quenched and r²SCAN relaxed. They are from PBE0 with 1/ε∞ of exact exchange, in one snapshot of PET-MAD's zero-point and 300 K vibrations. The channel's edges are HSE06's at r²SCAN's lattice, with the valence edge raised as spin–orbit coupling raises r²SCAN's. The code is our DFT code, but for the channel's lattice and spin–orbit shift and the glass's ε∞, which are VASP's.", "check_against_measurements": {"summary": "This method failed its check, against internal photoemission from one group on 12 channels and photoemission from seven groups on silicon. Between channels, a change in the insulator's conduction edge over the channel's valence edge was 0.68 eV off (root mean square), where 0.5 was allowed and predicting no change gives 0.70. A change of insulator was 0.69 eV off for electrons, against 0.64, and 0.87 for holes, against 0.92. Without silica, both were about twice as far off as predicting no change. Against internal photoemission, the conduction edges of insulators other than silica lay 0.5 eV too low on silicon, on average, and 0.5 eV too high on germanium. Barriers for holes were 0.7 eV too high on average, and Al₂O₃'s and HfO₂'s on silicon 0.9 to 2.3 eV too high. Nine of the alloy channels weren't compared, SiGe among them. The channel's gap, which the barrier for electrons subtracts, is unchecked, as are the density, the permittivity and the bonds.", "properties": {}}, "caveats": ["The potential feels no long-range field, and it sets where the ions near the interface end up, and so the interface's dipole. Melting eight pairs again in r²SCAN moved their mean barriers by up to 0.7 eV, and the standard errors leave that out.", "A stack has a gap if r²SCAN gives it over 0.3 eV at its one k-point. The others are averaged in, and the mean is unsound if they are the majority.", "By our own rule, a cell is partly crystallised if its cations' strongest Bragg peak is over half a perfect crystal's. Glassy ones have 0.15 to 0.4 of it, and some lie between.", "The hybrid's gaps of these glasses can miss those of real films by about 2 eV either way. Silica's is 9.9 eV against a measured 8.9 (Afanas'ev and Stesmans, 2000)."], "this_stack": {"electron_barrier_ev": 1.044, "hole_barrier_ev": 2.277, "r2scan_gap_at_one_k_point_ev": 1.734}, "mean_of_all_stacks": {"electron_barrier_ev": 1.153, "hole_barrier_ev": 2.168, "percent_with_a_gap": 100.0}, "partly_crystallised": false, "strongest_bragg_peak_of_the_cations": 0.22, "mean_atom_of_the_channel_faces": {"bonds_to_insulator_anions": 2.688, "bonds_to_insulator_cations": 0.375, "bonds_along_the_face": 0.0, "share_with_under_four_bonds": 0.0}, "largest_force_left_ev_angstrom": 0.081, "quench_ps": 14.4, "structure_from_learned_potential": {"lattice_angstrom": [[11.81, 0.0, 0.0], [0.0, 11.81, 0.0], [0.0, 0.0, 31.029]], "sites_fractional": [["In", 0.0083, 0.0175, 0.4811], ["In", 0.2559, 0.2517, 0.4703], ["In", 0.9863, 0.4955, 0.4797], ["In", 0.2327, 0.7466, 0.4851], ["In", 0.4796, 0.9826, 0.4758], ["In", 0.7677, 0.2712, 0.4662], ["In", 0.4838, 0.5082, 0.4858], ["In", 0.716, 0.7278, 0.4674], ["P", 0.1213, 0.3803, 0.4298], ["P", 0.3757, 0.1187, 0.4261], ["P", 0.1207, 0.8779, 0.4337], ["P", 0.3628, 0.6272, 0.432], ["P", 0.6166, 0.389, 0.4305], ["P", 0.8822, 0.1259, 0.4265], ["P", 0.6192, 0.8813, 0.4269], ["P", 0.8674, 0.6166, 0.4273], ["In", 0.0043, 0.2535, 0.3803], ["In", 0.2445, 0.9954, 0.381], ["In", 0.9981, 0.7491, 0.3832], ["In", 0.2489, 0.5017, 0.3818], ["In", 0.5034, 0.2529, 0.3818], ["In", 0.7527, 0.0028, 0.3805], ["In", 0.4918, 0.7453, 0.382], ["In", 0.7453, 0.4963, 0.379], ["P", 0.125, 0.125, 0.333], ["P", 0.375, 0.375, 0.333], ["P", 0.125, 0.625, 0.333], ["P", 0.375, 0.875, 0.333], ["P", 0.625, 0.125, 0.333], ["P", 0.875, 0.375, 0.333], ["P", 0.625, 0.625, 0.333], ["P", 0.875, 0.875, 0.333], ["In", 0.0, 0.0, 0.2854], ["In", 0.25, 0.25, 0.2854], ["In", 0.0, 0.5, 0.2854], ["In", 0.25, 0.75, 0.2854], ["In", 0.5, 0.0, 0.2854], ["In", 0.75, 0.25, 0.2854], ["In", 0.5, 0.5, 0.2854], ["In", 0.75, 0.75, 0.2854], ["P", 0.125, 0.375, 0.2379], ["P", 0.375, 0.125, 0.2379], ["P", 0.125, 0.875, 0.2379], ["P", 0.375, 0.625, 0.2379], ["P", 0.625, 0.375, 0.2379], ["P", 0.875, 0.125, 0.2379], ["P", 0.625, 0.875, 0.2379], ["P", 0.875, 0.625, 0.2379], ["In", 0.0, 0.25, 0.1903], ["In", 0.25, 0.0, 0.1903], ["In", 0.0, 0.75, 0.1903], ["In", 0.25, 0.5, 0.1903], ["In", 0.5, 0.25, 0.1903], ["In", 0.75, 0.0, 0.1903], ["In", 0.5, 0.75, 0.1903], ["In", 0.75, 0.5, 0.1903], ["P", 0.125, 0.125, 0.1427], ["P", 0.375, 0.375, 0.1427], ["P", 0.125, 0.625, 0.1427], ["P", 0.375, 0.875, 0.1427], ["P", 0.625, 0.125, 0.1427], ["P", 0.875, 0.375, 0.1427], ["P", 0.625, 0.625, 0.1427], ["P", 0.875, 0.875, 0.1427], ["In", 0.0029, 0.9996, 0.0916], ["In", 0.2531, 0.2469, 0.095], ["In", 0.0086, 0.4906, 0.0951], ["In", 0.2521, 0.7451, 0.0919], ["In", 0.5022, 0.9993, 0.0976], ["In", 0.759, 0.2442, 0.0937], ["In", 0.4965, 0.5024, 0.0932], ["In", 0.7498, 0.751, 0.0967], ["P", 0.1372, 0.3714, 0.046], ["P", 0.38, 0.1183, 0.0499], ["P", 0.1299, 0.8721, 0.0415], ["P", 0.3695, 0.6177, 0.039], ["P", 0.635, 0.3793, 0.0507], ["P", 0.8865, 0.1277, 0.0401], ["P", 0.6325, 0.8849, 0.0503], ["P", 0.8722, 0.6168, 0.0551], ["In", 0.0132, 0.265, 0.9904], ["In", 0.278, 0.9872, 0.9972], ["In", 0.9897, 0.7346, 0.0055], ["In", 0.229, 0.4954, 0.9845], ["In", 0.5154, 0.2443, 0.0096], ["In", 0.7547, 0.9985, 0.9967], ["In", 0.5105, 0.7578, 0.0056], ["In", 0.7566, 0.5031, 0.9999], ["O", 0.8947, 0.2428, 0.8192], ["Ti", 0.8906, 0.0299, 0.5726], ["O", 0.4937, 0.9526, 0.6047], ["O", 0.9589, 0.1193, 0.7621], ["Ti", 0.9138, 0.4923, 0.8474], ["O", 0.7239, 0.4424, 0.8483], ["O", 0.1266, 0.308, 0.7608], ["O", 0.4878, 0.5467, 0.7414], ["O", 0.7646, 0.7886, 0.6335], ["Ti", 0.0578, 0.2177, 0.7995], ["O", 0.6533, 0.6292, 0.8005], ["O", 0.4442, 0.6161, 0.8255], ["O", 0.2934, 0.5009, 0.9195], ["O", 0.107, 0.3893, 0.9448], ["Ti", 0.3232, 0.5795, 0.5954], ["O", 0.4313, 0.6985, 0.9107], ["O", 0.8859, 0.3826, 0.8946], ["Ti", 0.3641, 0.4809, 0.7863], ["O", 0.6285, 0.9632, 0.6733], ["O", 0.393, 0.6042, 0.5405], ["O", 0.7133, 0.574, 0.5918], ["O", 0.7739, 0.2101, 0.9063], ["O", 0.296, 0.2771, 0.8948], ["Ti", 0.9583, 0.8094, 0.6382], ["O", 0.5069, 0.7825, 0.7562], ["O", 0.6646, 0.2168, 0.7838], ["O", 0.1542, 0.1354, 0.6263], ["O", 0.6695, 0.6486, 0.8852], ["O", 0.5623, 0.2668, 0.9006], ["Ti", 0.7469, 0.7187, 0.8439], ["Ti", 0.0691, 0.6551, 0.5596], ["O", 0.8063, 0.7235, 0.5224], ["Ti", 0.6001, 0.6662, 0.7445], ["O", 0.49, 0.0678, 0.5317], ["O", 0.9261, 0.9272, 0.7243], ["O", 0.2802, 0.4733, 0.8344], ["Ti", 0.6373, 0.0588, 0.7174], ["Ti", 0.3434, 0.604, 0.8773], ["Ti", 0.48, 0.5049, 0.682], ["O", 0.9129, 0.0503, 0.8656], ["O", 0.073, 0.6383, 0.7714], ["O", 0.9157, 0.9737, 0.6357], ["O", 0.8719, 0.969, 0.5209], ["O", 0.1001, 0.0293, 0.7022], ["O", 0.6751, 0.4436, 0.9425], ["Ti", 0.1847, 0.1596, 0.9081], ["O", 0.2337, 0.0479, 0.8785], ["Mg", 0.4836, 0.2549, 0.6586], ["O", 0.8296, 0.332, 0.7335], ["Ti", 0.0893, 0.4857, 0.759], ["Ti", 0.1773, 0.7401, 0.8001], ["O", 0.1414, 0.1373, 0.5006], ["O", 0.3471, 0.4214, 0.5906], ["O", 0.2852, 0.1617, 0.7157], ["Ti", 0.4228, 0.3515, 0.9122], ["Ti", 0.0614, 0.994, 0.7577], ["O", 0.3972, 0.8764, 0.9677], ["Ti", 0.2541, 0.0738, 0.667], ["O", 0.047, 0.0271, 0.5633], ["O", 0.1055, 0.8158, 0.6295], ["O", 0.2963, 0.6748, 0.7735], ["O", 0.5497, 0.4296, 0.5465], ["O", 0.2718, 0.994, 0.5709], ["O", 0.6463, 0.6503, 0.9793], ["Ti", 0.417, 0.3239, 0.5571], ["O", 0.4219, 0.352, 0.9689], ["Ti", 0.6338, 0.9161, 0.6163], ["Mg", 0.9456, 0.7578, 0.7458], ["O", 0.8028, 0.5156, 0.6741], ["O", 0.3779, 0.359, 0.5002], ["O", 0.8586, 0.6131, 0.9454], ["O", 0.7533, 0.3398, 0.5817], ["O", 0.1506, 0.0873, 0.7941], ["O", 0.7842, 0.1092, 0.7145], ["Ti", 0.6899, 0.1864, 0.5677], ["O", 0.4037, 0.8355, 0.5063], ["O", 0.5247, 0.4011, 0.8051], ["O", 0.8408, 0.8265, 0.9809], ["O", 0.494, 0.4839, 0.8869], ["O", 0.009, 0.4747, 0.7104], ["O", 0.871, 0.6369, 0.8297], ["Ti", 0.7637, 0.7109, 0.5757], ["O", 0.9347, 0.72, 0.5884], ["Ti", 0.5788, 0.98, 0.8221], ["Ti", 0.5849, 0.513, 0.8352], ["O", 0.4596, 0.1042, 0.8079], ["O", 0.8627, 0.178, 0.568], ["Ti", 0.9233, 0.2044, 0.883], ["Ti", 0.8136, 0.213, 0.7676], ["O", 0.9326, 0.7154, 0.6828], ["Ti", 0.6417, 0.4394, 0.5933], ["Ti", 0.4788, 0.8636, 0.9153], ["Mg", 0.5678, 0.5848, 0.9289], ["O", 0.9649, 0.2075, 0.6742], ["O", 0.8264, 0.806, 0.8914], ["O", 0.1735, 0.3363, 0.6708], ["O", 0.5333, 0.1816, 0.7179], ["Mg", 0.2968, 0.0326, 0.8211], ["O", 0.9489, 0.3799, 0.627], ["O", 0.359, 0.7541, 0.5928], ["O", 0.0127, 0.1771, 0.9301], ["O", 0.6101, 0.8278, 0.9364], ["O", 0.6756, 0.1892, 0.5134], ["O", 0.5757, 0.4132, 0.6466], ["O", 0.6188, 0.1312, 0.9752], ["Ti", 0.8951, 0.4004, 0.6855], ["O", 0.2894, 0.8724, 0.7989], ["O", 0.6162, 0.7897, 0.5729], ["O", 0.5731, 0.6645, 0.502], ["O", 0.2456, 0.4768, 0.7453], ["O", 0.9057, 0.4097, 0.9816], ["O", 0.6104, 0.6338, 0.6843], ["O", 0.3813, 0.133, 0.6388], ["O", 0.7152, 0.0291, 0.5887], ["O", 0.7132, 0.8707, 0.829], ["Ti", 0.9319, 0.051, 0.6889], ["Ti", 0.2644, 0.3122, 0.7203], ["O", 0.9775, 0.5006, 0.5517], ["Ti", 0.4103, 0.0718, 0.5807], ["O", 0.4825, 0.8647, 0.845], ["O", 0.5023, 0.0209, 0.9063], ["O", 0.3955, 0.3734, 0.6899], ["Ti", 0.4076, 0.7693, 0.8], ["O", 0.7606, 0.7113, 0.734], ["O", 0.3132, 0.2025, 0.5575], ["O", 0.0344, 0.5277, 0.8824], ["Ti", 0.6197, 0.1178, 0.9157], ["Ti", 0.5067, 0.2308, 0.7772], ["O", 0.2341, 0.6996, 0.8548], ["O", 0.0643, 0.8505, 0.7821], ["O", 0.0785, 0.6027, 0.9728], ["O", 0.0689, 0.2728, 0.5725], ["O", 0.5393, 0.2323, 0.5907], ["O", 0.9952, 0.4379, 0.8041], ["O", 0.3693, 0.3153, 0.7714], ["O", 0.0989, 0.6248, 0.5013], ["Ti", 0.9292, 0.3566, 0.5649], ["Ti", 0.7684, 0.6671, 0.6781], ["O", 0.1715, 0.5877, 0.5948], ["O", 0.6736, 0.0636, 0.8555], ["O", 0.6144, 0.98, 0.7656], ["Mg", 0.1728, 0.4064, 0.8817], ["Ti", 0.0715, 0.2701, 0.6379], ["Ti", 0.2438, 0.8564, 0.6017], ["Ti", 0.7655, 0.7359, 0.9425], ["Ti", 0.9879, 0.4988, 0.9413], ["Ti", 0.721, 0.3583, 0.8993], ["O", 0.7457, 0.0035, 0.929], ["O", 0.3894, 0.5866, 0.6489], ["O", 0.2122, 0.1191, 0.9632], ["O", 0.1626, 0.7836, 0.5486], ["Ti", 0.4778, 0.7412, 0.5427], ["O", 0.2811, 0.9283, 0.6536], ["O", 0.0868, 0.2503, 0.8586], ["Ti", 0.1579, 0.1323, 0.5613], ["Ti", 0.794, 0.9601, 0.8756], ["O", 0.8892, 0.3523, 0.504]]}, "structure_after_r2scan": {"lattice_angstrom": [[11.81, 0.0, 0.0], [0.0, 11.81, 0.0], [0.0, 0.0, 31.029]], "sites_fractional": [["In", 0.0072, 0.0161, 0.4851], ["In", 0.2548, 0.2529, 0.4696], ["In", 0.9862, 0.4954, 0.481], ["In", 0.2332, 0.7462, 0.4844], ["In", 0.4784, 0.981, 0.4748], ["In", 0.7672, 0.2684, 0.4677], ["In", 0.484, 0.5069, 0.4859], ["In", 0.7155, 0.7259, 0.4671], ["P", 0.1198, 0.3815, 0.43], ["P", 0.3747, 0.1191, 0.426], ["P", 0.1181, 0.8788, 0.4349], ["P", 0.3628, 0.6261, 0.4322], ["P", 0.6172, 0.3871, 0.4315], ["P", 0.8834, 0.1239, 0.4284], ["P", 0.62, 0.8811, 0.4269], ["P", 0.8676, 0.6149, 0.4278], ["In", 0.0031, 0.2522, 0.3808], ["In", 0.2429, 0.9945, 0.3814], ["In", 0.9978, 0.7489, 0.3836], ["In", 0.2488, 0.5013, 0.3817], ["In", 0.5034, 0.2524, 0.3818], ["In", 0.7537, 0.0034, 0.3807], ["In", 0.492, 0.745, 0.3821], ["In", 0.7448, 0.4949, 0.3793], ["P", 0.125, 0.125, 0.333], ["P", 0.375, 0.375, 0.333], ["P", 0.125, 0.625, 0.333], ["P", 0.375, 0.875, 0.333], ["P", 0.625, 0.125, 0.333], ["P", 0.875, 0.375, 0.333], ["P", 0.625, 0.625, 0.333], ["P", 0.875, 0.875, 0.333], ["In", 0.0, 0.0, 0.2854], ["In", 0.25, 0.25, 0.2854], ["In", 0.0, 0.5, 0.2854], ["In", 0.25, 0.75, 0.2854], ["In", 0.5, 0.0, 0.2854], ["In", 0.75, 0.25, 0.2854], ["In", 0.5, 0.5, 0.2854], ["In", 0.75, 0.75, 0.2854], ["P", 0.125, 0.375, 0.2379], ["P", 0.375, 0.125, 0.2379], ["P", 0.125, 0.875, 0.2379], ["P", 0.375, 0.625, 0.2379], ["P", 0.625, 0.375, 0.2379], ["P", 0.875, 0.125, 0.2379], ["P", 0.625, 0.875, 0.2379], ["P", 0.875, 0.625, 0.2379], ["In", 0.0, 0.25, 0.1903], ["In", 0.25, 0.0, 0.1903], ["In", 0.0, 0.75, 0.1903], ["In", 0.25, 0.5, 0.1903], ["In", 0.5, 0.25, 0.1903], ["In", 0.75, 0.0, 0.1903], ["In", 0.5, 0.75, 0.1903], ["In", 0.75, 0.5, 0.1903], ["P", 0.125, 0.125, 0.1427], ["P", 0.375, 0.375, 0.1427], ["P", 0.125, 0.625, 0.1427], ["P", 0.375, 0.875, 0.1427], ["P", 0.625, 0.125, 0.1427], ["P", 0.875, 0.375, 0.1427], ["P", 0.625, 0.625, 0.1427], ["P", 0.875, 0.875, 0.1427], ["In", 0.0017, 0.0004, 0.0915], ["In", 0.2525, 0.248, 0.095], ["In", 0.0081, 0.4913, 0.095], ["In", 0.2522, 0.746, 0.0915], ["In", 0.5012, 0.0, 0.0973], ["In", 0.7585, 0.2439, 0.0937], ["In", 0.4956, 0.5031, 0.0928], ["In", 0.7489, 0.7517, 0.0964], ["P", 0.1374, 0.373, 0.0456], ["P", 0.3788, 0.1197, 0.0493], ["P", 0.1296, 0.8742, 0.041], ["P", 0.3706, 0.621, 0.0377], ["P", 0.634, 0.3786, 0.0504], ["P", 0.8851, 0.1281, 0.0396], ["P", 0.631, 0.8857, 0.0497], ["P", 0.8714, 0.6174, 0.0549], ["In", 0.0145, 0.2645, 0.9906], ["In", 0.274, 0.9926, 0.9963], ["In", 0.9897, 0.7356, 0.0059], ["In", 0.228, 0.4988, 0.9851], ["In", 0.5151, 0.2436, 0.0086], ["In", 0.7524, 0.9977, 0.9962], ["In", 0.5107, 0.7622, 0.0029], ["In", 0.7559, 0.5025, 0.0002], ["O", 0.8918, 0.2458, 0.8188], ["Ti", 0.889, 0.0279, 0.5741], ["O", 0.4923, 0.9546, 0.6069], ["O", 0.9568, 0.1257, 0.7612], ["Ti", 0.9136, 0.4953, 0.8472], ["O", 0.7193, 0.4438, 0.8483], ["O", 0.1252, 0.3109, 0.7605], ["O", 0.4877, 0.5465, 0.7411], ["O", 0.7628, 0.7897, 0.6332], ["Ti", 0.0543, 0.2214, 0.799], ["O", 0.6507, 0.6301, 0.8005], ["O", 0.4417, 0.6185, 0.8258], ["O", 0.2886, 0.506, 0.9197], ["O", 0.105, 0.3905, 0.9442], ["Ti", 0.3251, 0.5801, 0.5953], ["O", 0.431, 0.6992, 0.9123], ["O", 0.8843, 0.3853, 0.8943], ["Ti", 0.3616, 0.4844, 0.7864], ["O", 0.6289, 0.9594, 0.6756], ["O", 0.3958, 0.6027, 0.5407], ["O", 0.7123, 0.5758, 0.5891], ["O", 0.773, 0.2126, 0.9066], ["O", 0.2925, 0.2804, 0.8949], ["Ti", 0.96, 0.8093, 0.6378], ["O", 0.5067, 0.7833, 0.755], ["O", 0.6612, 0.2245, 0.7834], ["O", 0.1499, 0.1297, 0.6266], ["O", 0.6644, 0.6491, 0.885], ["O", 0.5608, 0.2668, 0.8995], ["Ti", 0.7429, 0.7201, 0.8445], ["Ti", 0.071, 0.6593, 0.5601], ["O", 0.8088, 0.7264, 0.5217], ["Ti", 0.5995, 0.6669, 0.7439], ["O", 0.4857, 0.0642, 0.5314], ["O", 0.9191, 0.9307, 0.7285], ["O", 0.2781, 0.4753, 0.8344], ["Ti", 0.6327, 0.0569, 0.7198], ["Ti", 0.3421, 0.6069, 0.878], ["Ti", 0.4787, 0.5037, 0.682], ["O", 0.9152, 0.0514, 0.8651], ["O", 0.073, 0.6409, 0.7722], ["O", 0.9168, 0.9706, 0.6372], ["O", 0.8635, 0.9672, 0.5234], ["O", 0.0957, 0.0256, 0.7034], ["O", 0.6727, 0.4436, 0.9425], ["Ti", 0.1809, 0.1642, 0.9081], ["O", 0.2313, 0.0509, 0.8796], ["Mg", 0.4819, 0.254, 0.6589], ["O", 0.8291, 0.3375, 0.7325], ["Ti", 0.089, 0.4893, 0.7586], ["Ti", 0.1779, 0.7429, 0.8005], ["O", 0.1443, 0.1389, 0.5014], ["O", 0.3494, 0.422, 0.5911], ["O", 0.2808, 0.1598, 0.7173], ["Ti", 0.4232, 0.3508, 0.9112], ["Ti", 0.0565, 0.9957, 0.7588], ["O", 0.395, 0.8869, 0.9647], ["Ti", 0.2523, 0.0725, 0.6677], ["O", 0.0446, 0.0259, 0.5603], ["O", 0.1072, 0.8114, 0.6282], ["O", 0.2961, 0.6744, 0.7739], ["O", 0.5513, 0.425, 0.5467], ["O", 0.272, 0.9948, 0.5716], ["O", 0.6466, 0.6502, 0.9791], ["Ti", 0.417, 0.3241, 0.5571], ["O", 0.4234, 0.3525, 0.9675], ["Ti", 0.6326, 0.916, 0.618], ["Mg", 0.9445, 0.7605, 0.7469], ["O", 0.8034, 0.5222, 0.6723], ["O", 0.3764, 0.3583, 0.5008], ["O", 0.8569, 0.6134, 0.945], ["O", 0.7522, 0.3395, 0.5827], ["O", 0.1452, 0.0904, 0.7952], ["O", 0.7788, 0.1118, 0.7163], ["Ti", 0.6906, 0.1863, 0.5693], ["O", 0.4032, 0.8336, 0.5056], ["O", 0.519, 0.4036, 0.8058], ["O", 0.8401, 0.8268, 0.9809], ["O", 0.4896, 0.486, 0.8871], ["O", 0.0096, 0.4812, 0.7095], ["O", 0.868, 0.6388, 0.8298], ["Ti", 0.7629, 0.7142, 0.5744], ["O", 0.9335, 0.7201, 0.5884], ["Ti", 0.5735, 0.9853, 0.8272], ["Ti", 0.5813, 0.5159, 0.8351], ["O", 0.4542, 0.109, 0.8096], ["O", 0.8623, 0.1769, 0.5695], ["Ti", 0.9222, 0.205, 0.8822], ["Ti", 0.8095, 0.2189, 0.7669], ["O", 0.9322, 0.7212, 0.6837], ["Ti", 0.6422, 0.4413, 0.5933], ["Ti", 0.4773, 0.8633, 0.914], ["Mg", 0.5669, 0.5826, 0.9296], ["O", 0.9629, 0.202, 0.6744], ["O", 0.8243, 0.8054, 0.8913], ["O", 0.1704, 0.3333, 0.6712], ["O", 0.5286, 0.1786, 0.7185], ["Mg", 0.2917, 0.0354, 0.8213], ["O", 0.9471, 0.3763, 0.6279], ["O", 0.362, 0.7542, 0.5922], ["O", 0.0091, 0.1789, 0.9297], ["O", 0.6068, 0.8301, 0.9384], ["O", 0.674, 0.1862, 0.515], ["O", 0.5754, 0.4139, 0.6464], ["O", 0.6134, 0.1278, 0.973], ["Ti", 0.8946, 0.4077, 0.685], ["O", 0.2882, 0.8746, 0.7983], ["O", 0.6162, 0.7935, 0.5725], ["O", 0.5741, 0.6631, 0.5024], ["O", 0.2443, 0.4786, 0.7448], ["O", 0.905, 0.4094, 0.9816], ["O", 0.6106, 0.636, 0.6839], ["O", 0.3769, 0.1333, 0.6404], ["O", 0.7141, 0.0306, 0.5919], ["O", 0.7063, 0.8727, 0.8313], ["Ti", 0.9265, 0.051, 0.6909], ["Ti", 0.2623, 0.311, 0.7204], ["O", 0.9788, 0.4984, 0.5528], ["Ti", 0.4129, 0.0736, 0.5811], ["O", 0.4791, 0.8592, 0.8451], ["O", 0.512, 0.0177, 0.8971], ["O", 0.394, 0.3726, 0.6899], ["Ti", 0.4074, 0.7714, 0.799], ["O", 0.7593, 0.7136, 0.7347], ["O", 0.3121, 0.2029, 0.5594], ["O", 0.0335, 0.529, 0.8819], ["Ti", 0.624, 0.1203, 0.9136], ["Ti", 0.502, 0.232, 0.7774], ["O", 0.2332, 0.7028, 0.8551], ["O", 0.0638, 0.8521, 0.7828], ["O", 0.0768, 0.6032, 0.973], ["O", 0.0695, 0.2709, 0.5733], ["O", 0.5359, 0.226, 0.5916], ["O", 0.9934, 0.4408, 0.8034], ["O", 0.3665, 0.3175, 0.7712], ["O", 0.0982, 0.6261, 0.5024], ["Ti", 0.9297, 0.3554, 0.5653], ["Ti", 0.7673, 0.6729, 0.6783], ["O", 0.1736, 0.5886, 0.5946], ["O", 0.6829, 0.0703, 0.8539], ["O", 0.6075, 0.9864, 0.7696], ["Mg", 0.1711, 0.4103, 0.8819], ["Ti", 0.0692, 0.2654, 0.6384], ["Ti", 0.2463, 0.8564, 0.6017], ["Ti", 0.7647, 0.7364, 0.9429], ["Ti", 0.9871, 0.4977, 0.9416], ["Ti", 0.7211, 0.3609, 0.8991], ["O", 0.7469, 0.0043, 0.9282], ["O", 0.3901, 0.5881, 0.6492], ["O", 0.205, 0.1276, 0.9641], ["O", 0.1652, 0.7853, 0.5483], ["Ti", 0.4787, 0.7415, 0.5422], ["O", 0.279, 0.9262, 0.6545], ["O", 0.0834, 0.2529, 0.8586], ["Ti", 0.1604, 0.1315, 0.5615], ["Ti", 0.7955, 0.9608, 0.8751], ["O", 0.8886, 0.3506, 0.5053]]}, "definitions": "The barrier for holes is the channel's valence edge less the insulator's, and that for electrons is the insulator's conduction edge less the channel's. By our own rule, the glass's valence edge passes over one filled level for every 20 anions, which in oxides usually puts it 0.2 to 0.7 eV under the highest, and with nitrogen can put it further. Its conduction edge passes over up to as many empty levels that are spread over fewer than ten atoms.", "run_times": ["r²SCAN and HSE06 on the channel's crystal in our DFT code (8 atoms): 28 s on 16 vCPUs (AMD EPYC).", "melt, quench and vibrations of the glass with PET-MAD, 6 runs (107 atoms): 1,479 to 1,655 s each on 4 vCPUs (Intel Xeon).", "r²SCAN relaxation of the glass in our DFT code, 6 runs (107 atoms): 259 to 1,138 s each on 16 vCPUs (Intel Xeon).", "levels of the glass in our DFT code, once with HSE06 and twice with dielectric-dependent PBE0, 6 runs (107 atoms): 349 to 669 s each on 16 vCPUs (AMD EPYC, Intel Xeon).", "melt and quench of the insulator on the channel with PET-MAD, 10 runs (245 atoms): 713 to 1,335 s each on 16 vCPUs (AMD EPYC, Intel Xeon).", "r²SCAN relaxation of the stack in our DFT code, 10 runs (245 atoms): 206 to 483 s each on 16 vCPUs (AMD EPYC, Intel Xeon)."]}